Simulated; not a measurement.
{"formula": "Na4Ba3P4", "space_group": "Immm", "property": "Bader charges", "method": {"name": "r²SCAN+rVV10, with Bader's analysis of the density", "program": "our DFT code", "known_error": "In our tests on over 100 crystals, our DFT code's and VASP's mean charges of an element differed by 0.01 e in the median, and by about 0.3 e at most, in perchlorates, where our DFT code's match a calculation with all the electrons."}, "notes": ["Sites are numbered by element in the order of the structure's list, and are given only where an element's atoms differ by 0.05 e or more.", "A Bader charge is not an oxidation state: in a salt it's usually smaller, and in an alloy it also counts how the atoms share the space.", "Our own script averages the atoms' charges, and gives any maximum of the density on a bond between two like atoms of a non-metal or metalloid to those atoms."], "caution": "The crystal's structure or ground state is in some doubt; see the notes after the results.", "structure": {"cell": {"a": 4.813, "b": 7.409, "c": 15.85}, "sites": [["Na", "8l", 0, 0.2987, 0.3246], ["Ba", "2a", 0, 0, 0], ["Ba", "4j", 0.5, 0, 0.373], ["P", "4h", 0, 0.1534, 0.5], ["P", "4i", 0, 0, 0.2077]], "relaxed_in": "r²SCAN+rVV10", "starting_structure": "a calculated one from the Open Quantum Materials Database"}, "values": {"mean_charges_e": {"Na": 0.77, "Ba": 1.27, "P": -1.73}, "charges_of_unlike_sites_e": {"Ba1": 1.33, "Ba2": 1.24, "P1": -1.36, "P2": -2.09}, "mean_basin_volumes_Å3": {"Na": 9.4, "Ba": 29.3, "P": 39.3}}, "ground_state": {"method": "r²SCAN+rVV10", "program": "our DFT code", "energy_above_hull_meV_per_atom": 0, "magnetic_order": "none"}, "notes_on_the_results": {"notes": ["The remaining notes are on the crystal's structure and ground state.", "In r²SCAN+rVV10, a gap as narrow as this crystal's is often half the real one, or less."]}, "run_times": {"this_property": ["Our DFT code, r²SCAN+rVV10 single point with Bader charges (11 atoms, 135 k-points): 34 s on 4 vCPUs (Intel Xeon)."]}}